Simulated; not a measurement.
{"material": "amorphous SiO₂/largely crystalline HfO₂ with an oxide layer of 75% Yb and 25% Be", "family": "dipole layers between amorphous silica and largely crystalline hafnia", "design": {"dopant": "Be", "codopant": "Yb", "share": 75}, "added_cations_1e14_per_cm2": {"Be": 1.81, "Yb": 5.44}, "method": "Learned potentials made this structure. NEP89 quenched the two films, and PET-MAD relaxed them, and then, with every mass set to 25 u, melted the middle of the stack at 5000 K, held it at 3200 K for 4.5 ps, cooled it to 1400 K in 9 ps and then to 100 K, and relaxed it. r²SCAN in VASP at 420 eV (PAW, Γ point, dipole correction) then relaxed it for up to 12 steps, towards 0.12 eV/Å. Atoms tagged 0 stayed where the potentials put them, and those tagged 2 moved as one body. A threshold shift is the vacuum step of a blank, which is the same stack with a layer of HfO₂, less this stack's. The learned potential is poor for open 4f shells, so it melted Lu in place of Yb, and only the DFT relaxation tells the two apart. There Yb is trivalent, with its 4f electrons held in the core, so their levels are left out of the gap. Our DFT code has no PAW file of Eu, Gd or Yb with 4f in the core, so VASP calculated these cells. The undoped ones are our DFT code's.", "check_against_measurements": "This method missed its check: for six elements, differences between mean shifts were 0.32 V off, where 0.25 was allowed and predicting no change gives 0.44. That supports a large change's direction, and not its size. The other quantities are unchecked. No measured shift was compared for Be. No measured shift was compared for Yb.", "limits": "There is no silicon channel, gate metal or fixed charge, and the layer was put at the interface by hand. The potentials have no explicit long-range electrostatics. PET-MAD's energies favour large dipoles more than r²SCAN's do, so it probably exaggerates differences between layers. The slab's free faces can set its gap. The melt's height is fixed by an assumed volume for each oxide, which the added thickness mostly repeats.", "note": "This is one small glass. Its step scatters from glass to glass by 0.6 to 1.2 V, depending on the layer, so only the mean of many is a prediction. A state's shares are of its weight inside VASP's PAW spheres, and another division would give other shares.", "zero_of_the_shifts": "The blank only adds HfO₂ to HfO₂, which should shift nothing, yet its vacuum step lies 0.26 ± 0.05 V from that of the stack with no layer, for an unknown cause. So the zero of these shifts is unsure by about that much, and those from the blank were mostly more negative than the measured ones.", "threshold_shift_of_all_cells_V": {"mean": -0.31, "standard_error": 0.082, "cells": 125, "mean_from_the_stack_with_no_layer": -0.051}, "r2SCAN": {"vacuum_step_hafnia_less_silica_eV": -0.777, "slab_gap_eV": 3.943, "highest_filled_state_shares": {"Si": 0.0, "O": 0.94, "Hf": 0.06, "Be": 0.0, "Yb": 0.0}, "lowest_empty_state_shares": {"Si": 0.01, "O": 0.17, "Hf": 0.62, "Be": 0.0, "Yb": 0.19}, "threshold_shift_V": -0.917, "largest_force_left_eV_per_angstrom": 0.208, "dopants": {"Be": {"effective_coordination_number": 2.87, "oxygen_bond_angstrom": 1.563, "share_of_its_oxygens_on_Si": 0.67, "share_of_its_oxygens_on_Hf": 0.17}, "Yb": {"effective_coordination_number": 4.61, "oxygen_bond_angstrom": 2.172, "share_of_its_oxygens_on_Si": 0.5, "share_of_its_oxygens_on_Hf": 0.5}}, "Si_O_Si_bridges": 41, "oxygens_on_one_Si": 14, "O_O_bonds": 0}, "structure_from_the_learned_potentials": {"cell_angstrom": [10.5, 10.5, 29.0], "elements": "Si O O O O O Si O O O O O Si Si O Si O O O Si O O O Si O Si Si Si O O Si Si O Si Si Si O O O Si Si O Si O O Si O O O O O Si O Si O O O O Si O Si O Si O O O O O O O O O O O O O O O Hf Hf O O O O O Hf Hf Hf Hf O O O O O O O Hf O Hf Hf O Hf O Hf Hf O O O O O Hf O O O O O O Hf O O O Hf O O Hf Hf O Hf O O Hf O Hf Hf O Hf O O O O O O Hf Hf Be O O Yb Yb O O O O Yb Yb Yb Yb O O Be O O O", "tags": "1101111100111111100001001000011101100010000010000010101010100010111001111112221212212121112122112122222122211121121221121211111222122122111222111111111111111111111", "positions_angstrom": [[10.372, 1.439, 11.867], [10.116, 7.525, 11.842], [5.498, 1.942, 7.93], [7.795, 9.017, 11.574], [8.835, 1.701, 12.501], [5.258, 8.362, 12.229], [2.433, 6.739, 9.627], [0.828, 6.218, 13.673], [8.62, 5.064, 6.83], [3.021, 6.167, 8.136], [4.658, 2.634, 11.992], [7.603, 6.486, 11.841], [6.244, 9.158, 11.091], [8.371, 3.168, 12.921], [8.22, 7.78, 13.853], [7.921, 4.04, 15.715], [4.926, 5.172, 12.921], [2.45, 4.68, 5.927], [6.457, 4.384, 8.159], [3.416, 8.642, 6.391], [3.221, 0.674, 7.57], [8.236, 5.694, 9.434], [1.993, 8.897, 7.187], [6.089, 3.212, 7.108], [8.841, 4.301, 17.038], [8.752, 9.887, 7.452], [2.376, 6.126, 6.622], [6.188, 8.374, 7.942], [5.011, 3.895, 6.104], [3.778, 1.349, 9.984], [0.967, 6.987, 15.157], [4.395, 1.142, 11.448], [9.232, 0.253, 6.153], [7.796, 5.158, 10.884], [1.108, 6.879, 12.188], [0.744, 7.982, 7.714], [3.233, 3.182, 7.923], [9.786, 8.64, 7.625], [1.115, 7.629, 9.235], [7.53, 5.58, 7.946], [8.826, 3.444, 6.731], [0.48, 1.343, 7.77], [0.002, 1.269, 6.211], [3.533, 9.895, 5.361], [3.682, 7.481, 10.28], [3.462, 3.5, 6.323], [7.404, 2.807, 6.26], [4.726, 8.61, 7.324], [8.807, 0.345, 8.772], [3.287, 2.171, 5.417], [7.194, 5.427, 15.289], [3.953, 1.818, 8.472], [0.298, 10.427, 12.055], [2.821, 0.724, 5.964], [6.382, 4.368, 10.879], [9.991, 2.781, 5.804], [5.799, 0.23, 11.39], [9.069, 2.975, 8.273], [8.59, 7.777, 12.283], [6.768, 6.92, 7.524], [9.789, 1.638, 8.83], [0.836, 6.633, 6.784], [5.593, 3.906, 12.238], [7.237, 9.408, 7.278], [3.565, 0.354, 12.563], [10.323, 1.893, 10.307], [0.792, 2.475, 12.713], [3.229, 7.18, 5.71], [1.272, 0.677, 5.45], [8.824, 4.244, 11.776], [8.96, 3.518, 14.477], [6.138, 8.673, 9.561], [8.486, 1.565, 17.482], [0.637, 3.787, 18.424], [8.666, 1.99, 19.962], [10.12, 5.367, 23.59], [2.063, 5.373, 23.629], [7.631, 3.625, 21.821], [0.979, 10.288, 16.826], [0.915, 0.118, 23.21], [2.316, 1.496, 16.952], [10.158, 3.617, 21.633], [2.064, 8.866, 23.629], [0.789, 0.733, 15.029], [4.865, 5.379, 23.571], [9.104, 0.201, 19.044], [3.496, 8.872, 22.095], [1.91, 2.302, 18.709], [5.831, 6.016, 16.926], [3.506, 8.962, 19.963], [4.866, 1.878, 23.573], [4.27, 6.972, 17.829], [10.157, 7.119, 21.633], [4.906, 7.124, 21.612], [3.501, 1.951, 19.97], [6.253, 4.829, 18.585], [8.748, 5.375, 22.117], [1.111, 6.689, 18.912], [8.748, 1.875, 22.117], [0.916, 7.12, 23.212], [7.633, 7.127, 21.822], [6.156, 0.127, 23.205], [4.865, 8.876, 23.569], [10.283, 5.494, 18.153], [0.917, 3.618, 23.212], [2.377, 0.119, 21.811], [4.905, 3.622, 21.616], [7.098, 10.336, 18.612], [7.624, 7.183, 17.48], [3.618, 5.362, 20.007], [6.158, 3.626, 23.204], [2.182, 8.856, 17.46], [6.021, 8.228, 19.677], [7.305, 5.377, 23.634], [3.447, 3.577, 18.004], [2.38, 3.622, 21.814], [10.12, 8.875, 23.589], [7.702, 7.305, 19.479], [3.507, 9.494, 14.818], [2.067, 1.868, 23.629], [8.779, 5.477, 19.592], [6.158, 7.126, 23.201], [4.837, 10.054, 17.508], [4.551, 4.942, 15.853], [2.934, 7.132, 19.36], [6.615, 0.834, 16.823], [5.152, 1.292, 15.367], [3.497, 1.871, 22.097], [7.308, 1.878, 23.639], [7.63, 0.128, 21.823], [4.722, 3.655, 19.49], [7.305, 8.878, 23.635], [3.496, 5.374, 22.097], [5.287, 9.996, 19.51], [2.377, 7.122, 21.81], [8.748, 8.877, 22.116], [8.844, 8.817, 19.934], [10.376, 6.416, 16.238], [9.629, 9.618, 17.271], [4.904, 0.125, 21.616], [10.125, 1.869, 23.586], [10.156, 0.115, 21.63], [7.823, 3.168, 18.56], [3.87, 8.546, 16.497], [3.094, 5.271, 15.412], [5.505, 7.584, 15.505], [2.298, 8.012, 12.449], [1.714, 9.949, 13.493], [5.272, 10.244, 14.035], [2.338, 3.934, 15.14], [7.132, 9.984, 15.469], [6.827, 3.02, 16.327], [2.528, 6.719, 15.577], [8.591, 8.376, 15.911], [0.658, 2.8, 14.7], [6.174, 6.63, 13.73], [3.907, 2.844, 16.086], [1.692, 5.962, 10.954], [6.021, 2.221, 18.741], [3.707, 7.945, 11.695], [6.792, 3.309, 13.211], [0.585, 0.726, 18.673], [0.591, 8.578, 15.017]]}, "structure_after_r2SCAN": {"cell_angstrom": [10.5, 10.5, 29.0], "elements": "Si O O O O O Si O O O O O Si Si O Si O O O Si O O O Si O Si Si Si O O Si Si O Si Si Si O O O Si Si O Si O O Si O O O O O Si O Si O O O O Si O Si O Si O O O O O O O O O O O O O O O Hf Hf O O O O O Hf Hf Hf Hf O O O O O O O Hf O Hf Hf O Hf O Hf Hf O O O O O Hf O O O O O O Hf O O O Hf O O Hf Hf O Hf O O Hf O Hf Hf O Hf O O O O O O Hf Hf Be O O Yb Yb O O O O Yb Yb Yb Yb O O Be O O O", "tags": "1101111100111111100001001000011101100010000010000010101010100010111001111112221212212121112122112122222122211121121221121211111222122122111222111111111111111111111", "positions_angstrom": [[10.541, 1.512, 11.838], [10.33, 7.607, 11.81], [5.498, 1.942, 7.93], [7.986, 9.062, 11.457], [9.01, 1.748, 12.496], [5.443, 8.418, 12.154], [2.512, 6.801, 9.601], [1.067, 6.292, 13.634], [8.62, 5.064, 6.83], [3.021, 6.167, 8.136], [4.899, 2.698, 11.897], [7.834, 6.533, 11.809], [6.422, 9.21, 11.027], [8.603, 3.252, 12.852], [8.41, 7.908, 13.769], [8.227, 4.176, 15.603], [5.106, 5.26, 12.809], [2.45, 4.68, 5.927], [6.457, 4.384, 8.159], [3.416, 8.642, 6.391], [3.221, 0.674, 7.57], [8.346, 5.758, 9.36], [1.993, 8.897, 7.187], [6.089, 3.212, 7.108], [9.176, 4.408, 16.904], [8.752, 9.887, 7.452], [2.376, 6.126, 6.622], [6.188, 8.374, 7.942], [5.011, 3.895, 6.104], [3.86, 1.357, 9.993], [1.291, 7.099, 15.08], [4.615, 1.193, 11.405], [9.232, 0.253, 6.153], [7.996, 5.219, 10.828], [1.314, 6.957, 12.158], [0.744, 7.982, 7.714], [3.233, 3.182, 7.923], [9.786, 8.64, 7.625], [1.149, 7.641, 9.231], [7.53, 5.58, 7.946], [8.826, 3.444, 6.731], [0.48, 1.343, 7.77], [0.002, 1.269, 6.211], [3.533, 9.895, 5.361], [3.767, 7.601, 10.181], [3.462, 3.5, 6.323], [7.404, 2.807, 6.26], [4.726, 8.61, 7.324], [8.807, 0.345, 8.772], [3.287, 2.171, 5.417], [7.536, 5.584, 15.189], [3.953, 1.818, 8.472], [0.543, 10.523, 12.026], [2.821, 0.724, 5.964], [6.579, 4.447, 10.801], [9.991, 2.781, 5.804], [6.011, 0.293, 11.251], [9.069, 2.975, 8.273], [8.796, 7.857, 12.211], [6.768, 6.92, 7.524], [9.789, 1.638, 8.83], [0.836, 6.633, 6.784], [5.798, 3.991, 12.157], [7.237, 9.408, 7.278], [3.848, 0.406, 12.561], [10.378, 1.916, 10.274], [0.938, 2.615, 12.624], [3.229, 7.18, 5.71], [1.272, 0.677, 5.45], [9.046, 4.285, 11.659], [9.239, 3.649, 14.363], [6.221, 8.658, 9.542], [8.85, 1.736, 17.322], [1.076, 3.858, 18.086], [9.112, 2.093, 19.78], [10.557, 5.463, 23.375], [2.5, 5.469, 23.414], [8.068, 3.721, 21.606], [1.368, 10.41, 16.663], [1.352, 0.214, 22.995], [2.77, 1.591, 16.719], [10.594, 3.713, 21.418], [2.501, 8.963, 23.414], [1.103, 0.891, 14.9], [5.301, 5.475, 23.356], [9.507, 0.308, 18.849], [3.932, 8.968, 21.88], [2.36, 2.4, 18.444], [6.187, 6.197, 16.836], [3.954, 9.054, 19.779], [5.303, 1.974, 23.358], [4.634, 7.101, 17.716], [10.594, 7.215, 21.418], [5.343, 7.22, 21.398], [3.901, 2.072, 19.758], [6.621, 4.979, 18.416], [9.185, 5.471, 21.902], [1.5, 6.717, 18.77], [9.184, 1.971, 21.902], [1.352, 7.216, 22.997], [8.07, 7.223, 21.607], [6.593, 0.223, 22.99], [5.302, 8.972, 23.354], [10.679, 5.55, 17.994], [1.353, 3.715, 22.997], [2.814, 0.215, 21.596], [5.342, 3.718, 21.401], [7.508, 10.494, 18.46], [7.954, 7.323, 17.334], [4.016, 5.464, 19.808], [6.594, 3.722, 22.989], [2.501, 8.962, 17.398], [6.487, 8.372, 19.529], [7.742, 5.473, 23.419], [3.898, 3.678, 17.77], [2.816, 3.718, 21.599], [10.557, 8.971, 23.374], [8.114, 7.397, 19.334], [3.726, 9.641, 14.814], [2.503, 1.964, 23.414], [9.164, 5.519, 19.424], [6.594, 7.223, 22.986], [5.23, 10.171, 17.374], [4.946, 5.173, 15.645], [3.287, 7.234, 19.242], [6.989, 0.992, 16.686], [5.518, 1.354, 15.221], [3.933, 1.968, 21.882], [7.744, 1.974, 23.424], [8.066, 0.224, 21.608], [5.116, 3.77, 19.294], [7.741, 8.974, 23.42], [3.932, 5.47, 21.882], [5.715, 10.111, 19.348], [2.813, 7.218, 21.595], [9.184, 8.974, 21.9], [9.264, 8.912, 19.724], [10.722, 6.521, 16.165], [10.015, 9.779, 17.103], [5.341, 0.221, 21.401], [10.561, 1.965, 23.37], [10.592, 0.211, 21.415], [8.234, 3.298, 18.465], [4.184, 8.684, 16.452], [3.461, 5.425, 15.245], [5.807, 7.82, 15.361], [2.512, 8.085, 12.399], [1.991, 10.043, 13.424], [5.586, 10.197, 14.042], [2.73, 4.076, 14.957], [7.52, 10.124, 15.386], [7.1, 3.155, 16.154], [2.861, 6.848, 15.458], [8.935, 8.527, 15.786], [0.992, 2.97, 14.614], [6.388, 6.662, 13.685], [4.378, 3.023, 15.845], [1.862, 6.007, 10.941], [6.457, 2.364, 18.633], [3.896, 8.013, 11.609], [7.022, 3.457, 13.14], [0.99, 0.879, 18.457], [0.898, 8.685, 14.929]]}, "run_times": ["melt and quench of 2 cells with the learned potential PET-MAD, 64 runs (163 atoms): 3,358 to 9,322 s each on 4 vCPUs (AMD EPYC).", "r²SCAN relaxation in VASP, 128 runs (163 atoms): 1,114 to 22,033 s each on 16 vCPUs (AMD EPYC, Intel Xeon).", "HSE06 single point in VASP, 4 runs (163 atoms): 1,211 to 2,397 s each on 16 vCPUs (AMD EPYC, Intel Xeon)."]}